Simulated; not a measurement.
{"formula": "Au2InGa", "space_group": "P2_1/m", "property": "electric field gradients and quadrupole couplings", "method": {"name": "r²SCAN", "program": "dft", "known_error": "These runs use's own PAW data, which differ from the ground state's."}, "notes": ["The gradients are for atoms at rest. Vzz is the tensor's principal value of largest size. A coupling is the size of eQVzz/h, for the isotope's tabulated quadrupole moment Q (Stone, IAEA, INDC(NDS)-0833, 2021). A site's number counts its element's sites in the structure's order.", "Spin–orbit coupling is left out, which can move the gradients at and beside Au and In. In our tests it moved some heavy elements' by next to nothing, and Bi's in Bi₂Se₃ by over half."], "caution": "Some of these results are doubtful; see the notes after them.", "structure": {"cell": {"a": 5.767, "b": 3.894, "c": 7.407, "beta": 109.3}, "sites": [["Au", "2e", 0.186, 0.25, 0.0093], ["Au", "2e", 0.197, 0.25, 0.5809], ["In", "2e", 0.7199, 0.25, 0.6775], ["Ga", "2e", 0.6594, 0.25, 0.1669]], "relaxed_in": "r²SCAN", "starting_structure": "a calculated one from the Alexandria database"}, "values": {"sites": {"Au1": {"Vzz_1e21_V_per_m2": 7.39, "asymmetry": 0.88, "Vzz_axis": "along c", "isotope": "197Au", "quadrupole_coupling_size_MHz": 97.8, "highest_NQR_line_MHz": 54.8}, "Au2": {"Vzz_1e21_V_per_m2": 5.05, "asymmetry": 0.76, "Vzz_axis": "at 51° to its shortest bond (to Ga)", "isotope": "197Au", "quadrupole_coupling_size_MHz": 66.8, "highest_NQR_line_MHz": 36.5}, "In": {"Vzz_1e21_V_per_m2": 3.63, "asymmetry": 0.2, "isotope": "115In", "quadrupole_coupling_size_MHz": 67.9, "highest_NQR_line_MHz": 11.3}, "Ga": {"Vzz_1e21_V_per_m2": 3.11, "asymmetry": 0.86, "isotope": "69Ga", "quadrupole_coupling_size_MHz": 12.9, "highest_NQR_line_MHz": 7.18}}}, "ground_state": {"method": "r²SCAN", "program": "dft", "energy_above_hull_meV_per_atom": 18, "magnetic_order": "none"}, "notes_on_the_results": {"notes": ["By Löwdin's projections in the DFT code, Au1's d orbitals hold 9.61 electrons, and dxy + dx²−y² − (dxz + dyz)/2 − dz² is −0.02, with z along the axis of Vzz; Au2's d orbitals hold 9.62 electrons, and dxy + dx²−y² − (dxz + dyz)/2 − dz² is 0.00, with z along the axis of Vzz. These counts move charge from anions to cations, so they compare only between sites with like neighbours, and to about 0.03 electron. A positive imbalance makes Vzz more positive, but uneven p orbitals, which aren't counted, often outweigh it.", "The gradient at Au1 and Au2 is less sure than the known error says. Those of linear gold(I) were 11 to 38% too small, and those of square-planar gold(III) up to 1.9 mm/s off, most of all where the measured one is near zero.", "At In and Ga, a coarser mesh of k-points may change the gradient by up to a quarter, or by 0.04 × 10²¹ V/m² where it is small.", "Where the asymmetry is near 1, Vzz's sign and axis say little."]}, "run_times": {"this_property": ["r²SCAN single point with electric field gradients (8 atoms, 2,464 k-points): 36 s on 16 vCPUs (Intel Xeon).", "r²SCAN single point with electric field gradients on a coarser k-mesh as a check (8 atoms, 1,188 k-points): 70 s on 4 vCPUs (Intel Xeon).", "r²SCAN single point (8 atoms, 560 k-points): 14 s on 16 vCPUs (AMD EPYC).", "Together these used 18 vCPU-minutes."]}}